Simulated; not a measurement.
{"formula": "La4Bi2N", "space_group": "P2_1/m", "property": "relaxed structure and formation energy", "method": {"name": "r²SCAN+rVV10", "program": "our DFT code", "known_error": "On compounds with a large volume per atom in our tests, it missed measured formation enthalpies by 0.06 eV per atom and volumes by 1.7% on average. Its competing phases and elements may have used any of our builds. Put on one zero, their energies agreed within 0.13 meV per atom in nine of ten, but about one magnetic run in fifty ended in another state."}, "notes": ["The values with spin–orbit coupling rest on a further run, with no atom moved and the spins started along c. All the others leave it out. In our tests on six compounds, our DFT code and VASP differed by 0.01 eV per atom on average in the coupling's effect on the formation energy.", "The hull is built from a list of measured and predicted phases of these elements, in the same method. Most of those were relaxed by a learned potential and then loosely by DFT, which in a few left the potential's cell as it was.", "Without spin–orbit coupling, which lowers free atoms of Tl, Pb, Bi and Po, the cohesive energy is too high.", "The states at the Fermi level are averaged over about 0.1 eV.", "A label such as La1 counts that element's sites, in the structure's order.", "The formation energy is relative to double hcp La, rhombohedral Bi and N₂ molecules.", "Our list of phases has no other structure of this formula, so none was compared.", "r²SCAN+rVV10 can give a metal moments that are too large, or that the real one lacks, and can choose the wrong order."], "caution": "Some of these results are doubtful; see the notes after them.", "values": {"formation_energy_eV_per_atom": -1.194, "energy_above_hull_meV_per_atom": 73, "cohesive_energy_eV_per_atom": 5.02, "band_gap_eV": 0.0, "states_at_fermi_level_per_eV_per_atom": 0.58, "unenhanced_sommerfeld_coefficient_mJ_per_K2_per_mol_of_atoms": 1.37, "density_g_per_cm3": 7.44, "volume_Å3_per_atom": 31.5, "magnetic_order": "ferromagnetic", "kind_of_order_is_decided_in_this_method": false, "net_moment_μB_per_formula_unit": 0.53, "formation_energy_with_spin_orbit_eV_per_atom": -1.181, "band_gap_with_spin_orbit_eV": 0.0, "states_at_fermi_level_with_spin_orbit_per_eV_per_atom": 0.59, "dimensions_of_bonding": 3, "is_polar": false, "nearest_neighbours_Å": {"La–N": 2.31, "La–Bi": 3.25}, "neighbours": {"La1": "1 N at 2.34 Å, 4 Bi (1 at 3.25, 1 at 3.37 and 2 at 3.52 Å) and 3 La (2 at 3.75 and 1 at 3.96 Å)", "La2": "1 N at 2.31 Å, 5 Bi at 3.51 to 3.72 Å and 5 La (2 at 3.79, 1 at 3.96 and 2 at 4.07 Å)", "La3": "1 N at 2.31 Å, 4 La at 3.26 to 3.79 Å and 4 Bi at 3.41 to 3.58 Å", "Bi1": "9 La at 3.25 to 3.72 Å", "Bi2": "8 La at 3.37 to 3.59 Å", "N": "4 La (3 at 2.31 and 1 at 2.34 Å) [NLa₄ tetrahedron, angles 103 to 117°]"}, "lowest_mixture_of_other_formulas": [{"formula": "La2BiN", "space_group": "P4/nmm", "share_of_atoms": 0.571, "formation_energy_eV_per_atom": -1.521, "structure_is_from": "the Materials Project"}, {"formula": "La2Bi", "space_group": "I4/mmm", "share_of_atoms": 0.429, "formation_energy_eV_per_atom": -0.93, "structure_is_from": "the Materials Project"}], "energy_above_that_mixture_meV_per_atom": 73}, "structure": {"cell": {"a": 7.075, "b": 6.864, "c": 9.576, "beta": 108.48}, "sites": [["La", "2e", 0.0822, 0.25, 0.3471], ["La", "2e", 0.1631, 0.25, 0.9561], ["La", "4f", 0.4858, 0.0123, 0.7152], ["Bi", "2e", 0.7144, 0.25, 0.0402], ["Bi", "2e", 0.8213, 0.25, 0.5872], ["N", "2e", 0.302, 0.25, 0.2095]], "relaxed_in": "r²SCAN+rVV10", "before_relaxation": {"source": "a calculated one from the Alexandria database", "space_group": "P2_1/m", "cell": {"a": 6.865, "b": 6.968, "c": 9.839, "beta": 109.59}, "sites": [["La", "2e", 0.0773, 0.25, 0.3404], ["La", "2e", 0.1665, 0.25, 0.9645], ["La", "4f", 0.4747, 0.0094, 0.7085], ["Bi", "2e", 0.7039, 0.25, 0.0315], ["Bi", "2e", 0.8404, 0.25, 0.5971], ["N", "2e", 0.3091, 0.25, 0.2146]]}}, "notes_on_the_results": {"notes": ["DFT reaches this structure both by itself and after a learned potential has taken the relaxation's first steps. No distortion of lower symmetry was looked for, except any that an order of spins or orbitals brings, so the crystal may be unstable against one.", "A rougher run with slight opposed spins ended close enough in energy to parallel spins that those may not be the lowest, so the kind of order isn't decided."]}, "run_times": {"relaxation_and_ground_state": ["The learned potential PET-MAD, first guess at the structure, which DFT may not use (14 atoms): 22 s on 4 vCPUs (AMD EPYC).", "Our DFT code, r²SCAN+rVV10 single point, 2 runs (14 atoms, 24 k-points, spin-polarised): 38 to 50 s each on 4 vCPUs (AMD EPYC).", "Our DFT code, r²SCAN+rVV10 single point, 24 runs: from 9 s (14 atoms, 72 k-points, light settings) to 1.8 min (14 atoms, 72 k-points, spin-polarised, light settings) on 16 vCPUs (AMD EPYC), summing to 14 min.", "Our DFT code, r²SCAN+rVV10 relaxation, 7 runs (14 atoms): from 19 s (90 k-points, 4 steps) to 1.7 min (90 k-points, spin-polarised, 7 steps) on 16 vCPUs (AMD EPYC), summing to 6.8 min.", "Our DFT code, r²SCAN+rVV10 single point with band energies, 2 runs (14 atoms, 200 k-points, spin-polarised): 77 s (bands at 38 k-points) and 1.8 min (bands at 164 k-points) on 16 vCPUs (AMD EPYC).", "Our DFT code, r²SCAN+rVV10 single point with density of states (14 atoms, 48 k-points, 384-point k-mesh for the density of states, spin-polarised): 41 s on 16 vCPUs (AMD EPYC).", "Our DFT code, r²SCAN+rVV10+SOC single point with density of states (14 atoms, 48 k-points, 384-point k-mesh for the density of states): 3.2 min on 16 vCPUs (AMD EPYC).", "Together these used 7.6 vCPU-hours."]}}